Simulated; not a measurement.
{"formula": "GaCr4S8", "space_group": "F-43m", "property": "orbital make-up of the electronic states", "method": {"name": "r²SCAN, with Löwdin's projections of the states", "program": "our DFT code", "known_error": "In our tests on 61 crystals, our DFT code and VASP agreed within 0.05 eV on a centre and 1 point on a share nine times in ten, but another choice of orbitals often changes a share by 10 to 60% of itself, and typically moves a centre by 0.1 eV, or by 0.3 for an early metal's d and 0.7 for a metal's p."}, "notes": ["Our DFT code projects the states on free atoms' orbitals, made orthogonal by Löwdin's method, and our own script averages over energy, so counts and shares are approximate.", "A shell's centre is the mean energy of the middle 80% of its filled states, over all its element's atoms, and its marks are the means around their 10% and 90% points. Its count includes its share of the bonds, so a formally empty shell has one too.", "Energies are from the Fermi level, and states are counted down to −17 eV. A shell may have gaps between its marks, so its centre is a mean and needn't be a level. Weight in a distant band can pull a mark far out, and the centre too.", "Densities of states are of both spins, and are converged to about 5%, except beside narrow peaks and in dips. Those at the Fermi level are averaged over about 0.1 eV, so beside a steep edge they take in its tail.", "The rest of the states lies in shells that aren't named, such as most elements' outer s, or in no orbital, as between the atoms. Most metals' empty p shells aren't projected on, so their neighbours' counts and shares take in part of that weight.", "The remaining notes are on the crystal's structure and ground state.", "Without a U, r²SCAN can turn an insulating sulfide or selenide with moments into a metal, as r²SCAN did GaV₄S₈ in our tests, though most such metals had no gap in HSE06 either.", "r²SCAN can give a metal moments that are too large, or that the real one lacks, and can choose the wrong order."], "values": {"filled_shells": {"Ga 4s": {"electrons_per_atom": 1.0, "centre_eV": -8.41, "lower_mark_eV": -14.1, "upper_mark_eV": -4.2}, "Ga 4p": {"electrons_per_atom": 1.6, "centre_eV": null, "lower_mark_eV": null, "upper_mark_eV": -2.2}, "Cr 3d": {"electrons_per_atom": 4.7, "centre_eV": -2.29, "lower_mark_eV": -5.5, "upper_mark_eV": -0.7}, "S 3p": {"electrons_per_atom": 4.6, "centre_eV": -3.08, "lower_mark_eV": -5.2, "upper_mark_eV": -1.1}}, "states_at_the_fermi_level_per_eV_per_atom": 0.72, "mean_states_per_eV_per_atom_in_ranges_from_the_fermi_level": {"−1.5 to 0 eV": 0.67, "−0.3 to 0 eV": 0.35, "0 to 0.3 eV": 0.26, "0 to 1.5 eV": 0.082}, "shares_at_the_fermi_level_percent": {"S 3p": 58, "Cr 3d": 38, "the rest": 4}, "states_at_the_fermi_level_per_eV_per_atom_of_its_element": {"Ga 4s": 0.003, "Ga 4p": 0.004, "Cr 3d": 0.88, "S 3p": 0.68}}, "structure": {"cell": {"a": 9.879}, "sites": [["Ga", "4a", 0, 0, 0], ["Cr", "16e", 0.3825, 0.3825, 0.3825], ["S", "16e", 0.134, 0.134, 0.134], ["S", "16e", 0.6189, 0.6189, 0.6189]], "relaxed_in": "r²SCAN", "starting_structure": "a calculated one from the Materials Project"}, "ground_state": {"method": "r²SCAN", "program": "our DFT code", "energy_above_hull_meV_per_atom": 13, "magnetic_order": "ferromagnetic"}, "notes_on_the_results": {"notes": ["Part of Ga 4p lies far down, among the s bands, which pull its lower mark down to −13.4 eV, and can pull its centre too, which comes out at −7.10 eV, so neither is given as a value.", "Within 1.5 eV of the Fermi level the density of states, per eV and atom and averaged over about 0.1 eV, is highest (1.54) at −0.95 eV. It stays above half of that from −1.08 to −0.73 eV. Unaveraged, it is under 0.002, as in a gap or a very light band, from about +0.13 to +0.63 eV.", "The remaining notes are on the crystal's structure and ground state.", "The ground state's Fermi level lies less than 0.1 eV below a gap of about 0.5 eV, with 1 hole between them for every 13 atoms."]}, "run_times": {"this_property": ["Our DFT code, r²SCAN single point with density of states (13 atoms, 6×6×6 k-mesh, 12×12×12 k-mesh for the density of states, spin-polarised): 40 s on 16 vCPUs (AMD EPYC)."]}}